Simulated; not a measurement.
{"formula": "SrLaSn6", "space_group": "R-3m", "property": "Mössbauer parameters", "of": {"nucleus": "119Sn"}, "method": {"name": "r²SCAN", "program": "dft", "known_error": "In our tests its isomer shifts missed 27 measured ones by 0.12 mm/s on average, and its splittings were typically a quarter off, and too large for tin(II)."}, "notes": ["The parameters are for atoms at rest. Velocities are for the γ ray of 23.87 keV. The splitting has the sign of eQVzz, for the excited level's tabulated quadrupole moment Q of −132 mb (Stone, IAEA, INDC(NDS)-0833, 2021). A site's number counts its element's sites in the structure's order.", "The isomer shift is against CaSnO₃ or SnO₂, from the density at the nucleus by a straight line that is fitted to the measured shifts of 27 sites. How well it ranks similar crystals hasn't been tested.", "Spin–orbit coupling is left out, which can move the gradients at and beside Sn. In our tests it moved some heavy elements' by next to nothing, and Bi's in Bi₂Se₃ by over half.", "The remaining notes are on the crystal's structure and ground state.", "r²SCAN puts grey tin, the reference for Sn, about 0.1 eV per atom too far below white tin, the metal (against the real difference in Mehl et al., arXiv:2010.07168). So a metal's formation energy can be about 0.1 eV too high for each Sn atom, as our fit to measured intermetallics also finds, with a wide scatter. That changes its energy above the hull only where elemental Sn is a competing phase."], "caution": "The crystal's structure or ground state is in some doubt; see the notes after the results.", "structure": {"cell": {"a": 6.902, "c": 33.135}, "sites": [["Sr", "6c", 0, 0, 0.2091], ["La", "6c", 0, 0, 0.372], ["Sn", "18h", 0.1474, 0.8526, 0.9581], ["Sn", "18h", 0.1595, 0.8405, 0.5416]], "relaxed_in": "r²SCAN", "starting_structure": "a calculated one, made by putting other elements into a structure from the Materials Project or the Crystallography Open Database and relaxing it with the learned potential PET-OMat"}, "values": {"sites": {"Sn1": {"isomer_shift_mm_per_s": 2.43, "quadrupole_splitting_mm_per_s": 0.73, "Vzz_1e21_V_per_m2": -8.31, "asymmetry": 0.63, "Vzz_axis": "at right angles to c"}, "Sn2": {"isomer_shift_mm_per_s": 2.58, "quadrupole_splitting_mm_per_s": -1.19, "Vzz_1e21_V_per_m2": 14.3, "asymmetry": 0.17, "Vzz_axis": "at 45° to its shortest bond (to Sn)"}}, "mean_isomer_shift_mm_per_s": 2.51}, "ground_state": {"method": "r²SCAN", "program": "dft", "energy_above_hull_meV_per_atom": 47, "magnetic_order": "none"}, "notes_on_the_results": {"notes": ["At Sn1, a coarser mesh of k-points changes the quadrupole splitting by 0.04 mm/s.", "By Löwdin's projections, Sn1's valence shell holds 1.50 s and 2.53 p electrons, of which the p orbital along the axis of Vzz holds 0.90 electrons, and the two across it 0.82 each on average; Sn2's valence shell holds 1.53 s and 2.47 p electrons, of which the p orbital along the axis of Vzz holds 0.71 electrons, and the two across it 0.88 each on average. These counts move charge from anions to cations, so they compare only between sites with like neighbours, and to about 0.03 electron. In our tests an imbalance of under 0.2 electron followed the gradient poorly. In a few test crystals an s electron was worth about +3.6 mm/s of shift, and a p electron −0.4.", "The remaining notes are on the crystal's structure and ground state.", "Another structure of this formula, one from Alexandria in space group P4/mmm, lies 8 meV per atom below the crystal."]}, "run_times": {"this_property": ["r²SCAN single point with electric field gradients, 2 runs (16 atoms): 9 s (500 k-points) and 17 s (196 k-points) on 16 vCPUs.", "r²SCAN single point (16 atoms, 196 k-points): 21 s on 16 vCPUs (Intel Xeon).", "Together these used 13 vCPU-minutes."]}}